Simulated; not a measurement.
{"formula": "KCaBiF6", "space_group": "P-6", "property": "refractive index and optical absorption", "method": {"name": "r²SCAN by independent particles, moved to HSE06's gap, without excitons, local fields, phonons or spin–orbit coupling", "program": "dft", "known_error": "In our tests on 54 crystals with direct gaps over 1.2 eV, it missed the refractive index measured below the gap by 3% on average, while Abbe numbers were about a quarter too high, and absorption near the edge was often only half the measured."}, "notes": ["The onsets share the error of HSE06's gap. In our tests on 56 compounds of Tl, Pb or Bi, HSE06 without spin–orbit coupling missed the measured gap by 0.5 eV on average, and was usually too wide.", "The remaining notes are on the crystal's structure and ground state.", "Without spin–orbit coupling, the gap in r²SCAN of a compound of Pb, Bi or Po can be far wider than the real one, as it is in PbTe and Bi₂Te₃.", "With spin–orbit coupling a gap in r²SCAN is usually too narrow, so it needn't be nearer the real one than the gap without."], "caution": "Some of these results are doubtful; see the notes after them.", "values": {"refractive_index_at_long_wavelengths": 1.65, "electronic_permittivity": 2.73, "refractive_index_at_589_nm": 1.67, "refractive_index_at_589_nm_by_polarisation": {"across c": 1.66, "along c": 1.68}, "birefringence_at_long_wavelengths": 0.016, "birefringence_at_589_nm": 0.017, "abbe_number": 52, "onset_of_direct_absorption_at_1_per_μm_eV": 7.05, "onset_above_band_gap_eV": 0.09, "onset_of_direct_absorption_at_10_per_μm_eV": 7.07, "direct_absorption_at_589_nm_per_μm": 0, "efficiency_of_an_ideal_solar_cell_0.5_μm_thick_by_direct_absorption_percent": 0.0}, "structure": {"cell": {"a": 6.346, "c": 3.562}, "sites": [["K", "1a", 0, 0, 0], ["Ca", "1d", "1/3", "2/3", 0.5], ["Bi", "1e", "2/3", "1/3", 0], ["F", "3j", 0.079, 0.4304, 0], ["F", "3k", 0.3833, 0.2843, 0.5]], "relaxed_in": "r²SCAN", "starting_structure": "a calculated one, made by putting other elements into a structure from the Materials Project or the Crystallography Open Database and relaxing it with the learned potential PET-OMat"}, "ground_state": {"method": "r²SCAN", "program": "dft", "energy_above_hull_meV_per_atom": 17, "magnetic_order": "none"}, "notes_on_the_results": {"notes": ["Every transition is moved up by 0.91 eV, which makes the least direct gap 7.05 eV, as in HSE06. The band gap in HSE06 is 6.96 eV, and without phonons nothing is absorbed between the two.", "The transition across r²SCAN's least direct gap, at A, is allowed: its Kane energy 2|p|²/m is 1.78 eV, as a mean over polarisations (0.00 across c and 5.3 along c).", "The polarisations' onsets lie close together: their spread, from where one reaches 1 per μm to where all do, is 0.01 eV.", "Up to 14 eV, the mean ε₂, smoothed by 0.1 eV, has 5 peaks, of which the lowest in energy and the most prominent are 2.6 at 7.2 eV, 4.3 at 8.6 eV, 1.9 at 11.7 eV and 1.8 at 12.3 eV.", "Spin–orbit coupling, which is left out, narrows the least direct gap by 1.22 eV, and may move the onsets by as much."]}, "run_times": {"this_property": ["HSE06 single point with band energies (9 atoms, 54 k-points, bands at 5 k-points): 35 s on 16 vCPUs (AMD EPYC).", "r²SCAN single point with independent-particle optics (9 atoms, 200 k-points, 73 bands, k·p interpolation between the k-points): 32 s on 4 vCPUs (Intel Xeon).", "r²SCAN single point with independent-particle optics (9 atoms, 200 k-points, 1 k-point for the optics, 25 empty bands): 13 s on 4 vCPUs (AMD EPYC).", "Together these used 12 vCPU-minutes."]}}